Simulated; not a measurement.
{"property": "capture of carriers at a defect's level", "host": "4H-SiC", "formula": "SiC", "space_group": "P6_3mc", "defect": "P on a site of C next to S on a site of C", "symbol": "P_C–S_C", "level": "(+1/0)", "lies_on": "the hexagonal site of C and the quasi-cubic site of C", "series": ["Capture at the levels of P_C–S_C in 4H-SiC", "Capture at the (+1/0) level of P_C in 4H-SiC, alone and with a neighbouring defect", "Capture at the (+1/0) level of S_C in 4H-SiC, alone and with a neighbouring defect"], "method": "Every value is calculated by DFT, and not measured, in our plane-wave PAW DFT code. Each is under its method's name: the screened hybrid HSE06; DD-r²SCAN, which is r²SCAN with a share of 1/ε∞ = 0.151 of unscreened exact exchange; the middle-range hybrid HISS; or plain r²SCAN, whose gap is too narrow. The cell has 160 sites, on r²SCAN's lattice, with a shifted 2×2×2 k-mesh and smooth cutoffs centred on 390 eV (HSE06, DD-r²SCAN, HISS and r²SCAN). Each charge's start came from a search of many sites, shapes and spins in r²SCAN and HSE06, on an earlier build. HSE06 relaxed those starts. To find two states that a downhill path joins, one charge's structure is then given the other charge and relaxed. Each method relaxed both states at those spins, and followed each along the line through the minima, with closed shells kept unpolarised. Lower electronic states were searched for at both minima's structures, and not at the other points. The points take a looser SCF tolerance than the default, which moved a test's energy by under 0.2 meV. Where the carrier leaves its orbital on the defect, the difference of the two curves is extended as a straight line. Levels have Kumagai and Oba's correction (Phys. Rev. B 89, 195205), and count from that method's own band edges. The ions beyond the cell are added, as a second vibration that a point charge displaces, to the relaxation energies, Huang–Rhys factors, light, barriers and cross-sections. Cross-sections follow Alkauskas, Yan and Van de Walle (Phys. Rev. B 90, 075202), on each method's anharmonic curves. All take HSE06's electron–phonon coupling with the bands within 26 meV of the edge, uncorrected for the cell's charge, and a point charge's Sommerfeld factor at HSE06's harmonic mean mass. That analysis is by our own code. There is no spin–orbit coupling, dispersion term, vibrational entropy or narrowing of the gap by vibrations.", "lab_check": {"result": "This kind missed most of the marks that were set before it was compared with measurements. Only its levels passed. The figures are HSE06's, mostly for Si, Ge and GaN, and no gate oxide or silicon nitride was checked.", "levels": "Passed in HSE06 and DD-r²SCAN, and missed in the other two. 55 of 57 were found, and missed by 0.13 eV on average (10% of the gap), and by up to 0.67. DD-r²SCAN's missed by 0.13, HISS's by 0.18 and r²SCAN's by 0.28. Differences within a host missed by 0.14 eV, which is 90% of their mean size, though those over 0.2 eV had the right sign in 93% of pairs. The only three in oxides (Ga₂O₃ and ZnO) were all about 0.4 eV too shallow (34 to 71% of their depth). HSE06's gaps of GaN and AlN are 8% too narrow, and the other hybrids' 5 to 16% too wide. Oxides' gaps may be further off.", "relaxation_energies": "Missed. 20 were too large by 0.17 eV on average (53% of the measured mean), as an offset and not a factor, and the other hybrids' were larger still. In GaN about 0.07 eV of that comes from how the measured ones are defined. Changes within a host were good to 28%, and those over 0.1 eV had the right sign in 96% of pairs. Ten phonon energies were 37% too low, largely as they leave out the ions beyond the cell.", "light": "Missed. All 16 energies were too low, by 0.45 eV on average (17%; DD-r²SCAN's missed by 12% and HISS's by 11%) and by up to 1.3 in ZnO, though changes over 0.2 eV within a host all had the right sign. Ten widths in GaN were within 11% on average, but their order was unreliable.", "cross_sections": "Missed badly. 30 of 44 got a value. The 16 that release under three times their relaxation energy were off by a median factor of 10, and by up to 10⁵. The other 14 were off by a median factor of about 6,000, and by up to 10¹⁰ or more, nearly all too low, as were all 7 at attractive centres.", "barriers": "Missed. The cross-sections' own had a value for only 11, which missed by 0.02 eV on average, or as much as their size. Of the 16 classical barriers on the curves, 8 were under 0.1 eV, and the rest were 0.12 to 2.3 eV. So a high barrier or a small cross-section here doesn't show that the real capture is slow."}, "known_error": "A random sample, of 69 levels of 25 defects, was repeated in HSE06 in a cell about twice as large, at one k-point. In gaps over 2 eV the levels moved by 0.3% of the gap on average, the relaxation energies by 1.5% of their mean and the barriers by 5% of theirs. In narrower gaps those were 1.3%, 7% and 27%, the last mostly in a few cases. Cross-sections typically moved under twofold, but at worst by over 10⁵ (in Ge). By the later, fuller set of those repeats, about one in nine distances between the minima, and one in seven Huang–Rhys factors, moved by 10% or more. Searching 26 crossings in all coordinates changed their barriers by about 20% of their mean, and lowered 5 by over 0.1 eV. In a small cell, VASP's HSE06 repeated 172 sums of the two relaxation energies to 0.3% of their mean in the wider gaps, and to 0.5% in the narrower. In one more it ended in another electronic state, and was 55% higher. A barrier that rests on an extended curve is rough. Searching 61 defects again, with three times the random moves, found a lower state at 7 of their 183 stable charges (4%).", "definitions": "Q is the mass-weighted distance along the straight line from the higher charge's minimum (x = 0) to the lower's (x = 1). A charge's relaxation energy is its energy at the other's structure above its own minimum. Its phonon energy is from the cell's curvature along Q about that minimum, and its Huang–Rhys factor counts the phonons in its relaxation. A barrier on the curves is the least classical energy at which the two states meet, with the carrier at its band's edge. Tunnelling or a crossing off the line can make a real activation energy far lower, and a repulsive centre's field adds to it. Marcus's is (released − λ)²/4λ, for the mean relaxation energy λ, where the two are within twofold. A capture is inverted if it releases more than the final charge's relaxation energy. Light's energies are vertical ones, between the level and that band's edge. They're given where they lie in the gap and both charges keep the carrier on the defect, and don't show that it glows. A width is at half height, for a Gaussian. It takes one vibration along the line for all those in the cell, and so is narrower than they would give wherever soft and stiff ones both take part. A cross-section is for direct capture by many phonons alone, into one final structure, and is the coefficient over √(3kT/m), with the density-of-states mass. It leaves out capture through excited or hydrogen-like states, other vibrations, Auger capture and light, so a real one can be far larger. The carrier is taken to be in its band, though many oxides trap holes by themselves. A host's atom between the sites, with an empty site beside it, has sometimes just swung aside by about 1 Å, with its bonds whole. A small v is a vacancy.", "notes_with_values_in_HSE06_unless_they_name_another_method": ["Some of these results are doubtful; see the notes after them."], "band_gap_eV": {"HSE06": 3.14, "DD-r²SCAN": 3.5, "HISS": 3.68, "r²SCAN": 2.61}, "level_above_valence_band_eV": {"HSE06": 3.08, "DD-r²SCAN": 3.21, "HISS": 3.55, "r²SCAN": 2.58}, "distance_between_the_minima_u½Å": {"HSE06": 0.99, "DD-r²SCAN": 1.22, "HISS": 1.18, "r²SCAN": 1.05}, "longest_move_of_an_atom_Å": {"HSE06": 0.13, "DD-r²SCAN": 0.16, "HISS": 0.16, "r²SCAN": 0.14}, "part_of_each_relaxation_energy_from_ions_beyond_the_cell_eV": 0.09, "states": [{"charge": 1, "net_spin_μB": 0, "structure_in_HSE06": "One P lies on a 4-fold site of C, with 4 Si at 2.09 to 2.14 Å. One S lies on a 4-fold site of C, with 4 Si at 2.16 to 2.55 Å. Those two atoms are 3.07 Å apart. Of the host's other atoms, these have drawn together: Si–Si from 3.08 to 2.44 Å and Si–Si from 3.08 to 2.44 Å.", "relaxation_energy_eV": {"HSE06": 0.38, "DD-r²SCAN": 0.57, "HISS": 0.56, "r²SCAN": 0.42}, "phonon_energy_meV": {"HSE06": 51, "DD-r²SCAN": 53, "HISS": 54, "r²SCAN": 51}, "Huang_Rhys_factor": {"HSE06": 6.5, "DD-r²SCAN": 9.8, "HISS": 9.4, "r²SCAN": 7.2}}, {"charge": 0, "net_spin_μB": 1, "structure_in_HSE06": "One P lies on a 4-fold site of C, with 4 Si at 2.10 to 2.20 Å. One S lies on a 4-fold site of C, with 4 Si at 2.16 to 2.55 Å. Those two atoms are 3.05 Å apart. Of the host's other atoms, these have drawn together: Si–Si from 3.08 to 2.45 Å and Si–Si from 3.08 to 2.45 Å.", "relaxation_is_a_rough_one_from_an_extended_curve_in": "HSE06, DD-r²SCAN, HISS and r²SCAN", "relaxation_energy_eV": {"HSE06": 0.23, "DD-r²SCAN": 0.39, "HISS": 0.34, "r²SCAN": 0.25}, "phonon_energy_meV": {"HSE06": 32, "DD-r²SCAN": 42, "HISS": 40, "r²SCAN": 35}, "Huang_Rhys_factor": {"HSE06": 5.0, "DD-r²SCAN": 8.0, "HISS": 7.1, "r²SCAN": 5.4}}], "electron_capture": {"reaction": "P_C–S_C(+1) + e⁻ → P_C–S_C(0)", "centre": "attractive", "energy_released_eV": {"HSE06": 0.06, "DD-r²SCAN": 0.29, "HISS": 0.13, "r²SCAN": 0.03}, "barrier_rests_on_an_extended_curve_in": "HSE06, DD-r²SCAN, HISS and r²SCAN", "barrier_on_the_curves_eV": {"HSE06": 0.03, "DD-r²SCAN": 0.01, "HISS": 0.04, "r²SCAN": 0.05}, "Marcus's_barrier_eV": {"HSE06": 0.05, "DD-r²SCAN": 0.02, "HISS": 0.06, "r²SCAN": 0.07}, "absorbed_light_that_frees_the_carrier_eV": {"HSE06": 0.44, "DD-r²SCAN": 0.86, "HISS": 0.69, "r²SCAN": 0.45}, "no_cross_section": "No usable electron–phonon coupling was obtained."}, "hole_capture": {"reaction": "P_C–S_C(0) + h⁺ → P_C–S_C(+1)", "centre": "neutral", "energy_released_eV": {"HSE06": 3.08, "DD-r²SCAN": 3.21, "HISS": 3.55, "r²SCAN": 2.58}, "barrier_rests_on_an_extended_curve_in": "HSE06 and HISS", "barrier_on_the_curves_eV": {"HSE06": "over 0.6", "DD-r²SCAN": "not found, as the level stops moving", "HISS": "over 2.5", "r²SCAN": "not found, as the level stops moving"}, "Marcus's_barrier_eV": {"HSE06": "over 2.5", "DD-r²SCAN": "over 2.5", "HISS": "over 2.5", "r²SCAN": "over 2.5"}, "emitted_light_eV": {"HSE06": 2.7, "DD-r²SCAN": 2.64, "HISS": 2.99, "r²SCAN": 2.16}, "its_width_at_0_K_eV": {"HSE06": 0.42, "DD-r²SCAN": 0.47, "HISS": 0.48, "r²SCAN": 0.42}, "direct_multiphonon_cross_section_at_300_K_cm²": {"HISS": "under 1e-24"}, "in_HSE06": {"coupling_eV_per_u½Å": 0.029, "coupling_taken_at": "P_C–S_C(0)", "Sommerfeld_factor_at_300_K": 1.0}}, "agreement_between_methods": {"the_level_lies": {"in the gap's upper half": "HSE06, DD-r²SCAN, HISS and r²SCAN"}, "the_electron's_capture_is": {"not inverted": "HSE06, DD-r²SCAN, HISS and r²SCAN"}, "the_hole's_capture_is": {"inverted": "HSE06, DD-r²SCAN, HISS and r²SCAN"}, "range_of_λ_among_the_hybrids_as_percent_of_its_mean": 43}, "atoms_in_HSE06": {"orbital_that_takes_the_carrier": "By Löwdin's projections at x = 0.5 and one k-point, which can make like atoms differ, it has 10% on Si2 (mostly p), and 33% on the half of the atoms that is furthest from the defect.", "bonds_and_near_distances_that_change_most_Å_from_+1_to_0": ["Si2–P1 2.144 → 2.199", "Si12–C4 1.874 → 1.899", "Si11–C3 1.865 → 1.890", "C2–Si10 1.866 → 1.890", "Si8–C1 1.901 → 1.880", "Si9–C1 1.900 → 1.879"], "columns": "atom | place at x = 0, in Å from the defect's middle | move to x = 1, in Å | moments at x = 0 and 1, in μB | Bader charges likewise", "nearest_atoms": ["P1 | 0.74 0.42 1.28 | -0.07 -0.04 0.02 | 0.00 0.01 | -2.17 -2.13", "S1 | -0.74 -0.42 -1.28 | 0.00 0.00 0.00 | 0.00 0.01 | -1.56 -1.57", "Si1 | 1.40 0.81 -0.67 | -0.01 -0.01 0.04 | 0.00 0.00 | 2.01 1.99", "Si2 | -1.02 -0.59 1.97 | -0.11 -0.06 0.05 | 0.00 0.14 | 2.79 2.61", "Si3 | 0.76 2.45 1.98 | 0.00 -0.02 -0.01 | 0.00 0.01 | 2.80 2.79", "Si4 | 2.50 -0.57 1.98 | -0.02 0.01 -0.01 | 0.00 0.01 | 2.80 2.79", "Si5 | -0.80 -2.46 -0.56 | 0.01 -0.01 0.00 | 0.00 0.02 | 2.85 2.84", "Si6 | -2.54 0.54 -0.56 | 0.00 0.01 0.00 | 0.00 0.02 | 2.84 2.84", "Si7 | -0.80 -0.46 -3.44 | 0.00 0.00 0.00 | 0.00 0.00 | 2.86 2.86", "C1 | -0.82 -0.48 3.82 | 0.03 0.01 0.03 | 0.00 0.03 | -2.85 -2.90", "Si8 | 0.75 -1.35 4.42 | 0.01 0.01 0.01 | 0.00 0.02 | 2.85 2.85", "Si9 | -0.80 1.33 4.42 | 0.01 0.00 0.01 | 0.00 0.02 | 2.86 2.85", "Si10 | -2.37 -3.17 1.91 | 0.00 0.03 0.01 | 0.00 0.05 | 2.88 2.86", "Si11 | -3.94 -0.47 1.91 | 0.03 -0.01 0.01 | 0.00 0.05 | 2.88 2.86", "Si12 | -2.36 -1.36 4.45 | 0.01 0.00 -0.04 | 0.00 0.06 | 2.86 2.84", "C2 | -2.33 -4.92 1.26 | 0.00 0.01 0.00 | 0.00 0.01 | -2.87 -2.86", "C3 | -5.43 0.44 1.26 | 0.00 -0.01 0.00 | 0.00 0.01 | -2.86 -2.86", "C4 | -2.34 -1.35 6.32 | 0.00 0.00 -0.01 | 0.00 0.01 | -2.86 -2.86"]}, "curves_in_HSE06": {"columns": "x | Q in u½Å | the cell's energy in eV above its own minimum, of P_C–S_C(+1) | of P_C–S_C(0). Brackets mark a point that the curve leaves out, as one charge's electrons are changing their state there or before it, and a dash one that wasn't obtained.", "points": ["-2.92 | -2.88 | 2.599 | (2.659)", "-2.15 | -2.12 | 1.401 | (1.472)", "-1.41 | -1.39 | 0.602 | (0.682)", "-0.69 | -0.68 | 0.142 | (0.224)", "0.00 | 0.00 | 0.000 | (0.058)", "0.25 | 0.25 | 0.019 | (0.049)", "0.50 | 0.49 | 0.074 | 0.024", "0.75 | 0.74 | 0.165 | 0.007", "1.00 | 0.99 | 0.290 | 0.000", "2.18 | 2.15 | (1.215) | 0.243", "2.78 | 2.75 | (1.771) | 0.621", "3.59 | 3.54 | – | (1.092)", "5.85 | 5.78 | – | (4.748)"]}, "host_crystal": {"primitive_cell_Å": ["3.0779 0.0000 0.0000", "-1.5390 2.6655 0.0000", "0.0000 0.0000 10.0772"], "supercell_matrix": [[0, 4, 0], [2, -1, -1], [-5, -2, 0]], "nearest_image_Å": 12.3, "means_over_directions_in_r²SCAN": {"optical_permittivity": 6.64, "static_permittivity": 10.0, "mean_longitudinal_optical_phonon_meV": 121}, "masses_of_one_band_and_valley_in_HSE06": {"electron": {"density_of_states": 0.35, "harmonic_mean": 0.34}, "hole": {"density_of_states": 1.6, "harmonic_mean": 0.68}}}, "notes_on_the_results": {"notes_with_values_in_HSE06_unless_they_name_another_method": ["In the search for starts this pair at +1 and 0 lay above its separated parts at every Fermi level, so there it isn't bound, and would last only while they can't move.", "In HSE06 and r²SCAN the carrier's orbital reaches across much of the cell, so its values may depend on the cell's size.", "In DD-r²SCAN and r²SCAN the level stops moving along the line before it reaches the valence band. An excited state, which an extended curve may follow, or other motions could still take it there, so this doesn't show that holes are captured slowly."]}, "run_times": ["HSE06 relaxation and search for lower electronic states in our DFT code, 3 runs (160 atoms): 23 to 28 s each on one H100.", "HSE06 in our DFT code: both charges' relaxations, the points of both curves, and the searches for lower electronic states (160 atoms): 156 s on one H100.", "HSE06 relaxation of the perfect supercell, and band edges in the primitive cell, in our DFT code (160 atoms): 12 s on one H200.", "HSE06 electron–phonon couplings with the band edges in our DFT code (160 atoms): 69 s on one H100.", "DD-r²SCAN in our DFT code: both charges' relaxations, the points of both curves, and the searches for lower electronic states (160 atoms): 197 s on one H100.", "DD-r²SCAN relaxation of the perfect supercell, and band edges in the primitive cell, in our DFT code (160 atoms): 15 s on one H100.", "HISS in our DFT code: both charges' relaxations, the points of both curves, and the searches for lower electronic states (160 atoms): 206 s on one H100.", "HISS relaxation of the perfect supercell, and band edges in the primitive cell, in our DFT code (160 atoms): 33 s on one H200.", "r²SCAN in our DFT code: both charges' relaxations, the points of both curves, and the searches for lower electronic states (160 atoms): 820 s on 32 vCPUs (Intel Xeon 6975P-C).", "r²SCAN relaxation of the perfect supercell, and band edges in the primitive cell, in our DFT code (160 atoms): 17 s on 32 vCPUs (AMD EPYC)."]}